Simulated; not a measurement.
{"formula": "La2Pt4Ge3P", "space_group": "P-4m2", "property": "orbital make-up of the electronic states", "method": {"name": "r²SCAN, with Löwdin's projections of the states", "program": "our DFT code", "known_error": "In our tests on 61 crystals, our DFT code and VASP agreed within 0.05 eV on a centre and 1 point on a share nine times in ten, but another choice of orbitals often changes a share by 10 to 60% of itself, and typically moves a centre by 0.1 eV, or by 0.3 for an early metal's d and 0.7 for a metal's p."}, "notes": ["Our DFT code projects the states on free atoms' orbitals, made orthogonal by Löwdin's method, and our own script averages over energy, so counts and shares are approximate.", "A shell's centre is the mean energy of the middle 80% of its filled states, over all its element's atoms, and its marks are the means around their 10% and 90% points. Its count includes its share of the bonds, so a formally empty shell has one too.", "Energies are from the Fermi level, and states are counted down to −12 eV, or −17 for La 5d, Ge 4s, Ge 4p and P 3p. A shell may have gaps between its marks, so its centre is a mean and needn't be a level. Weight in a distant band can pull a mark far out, and the centre too.", "Densities of states are of both spins, and are converged to about 5%, except beside narrow peaks and in dips. Those at the Fermi level are averaged over about 0.1 eV, so beside a steep edge they take in its tail.", "The rest of the states lies in shells that aren't named, such as most elements' outer s, or in no orbital, as between the atoms. Most metals' empty p shells aren't projected on, so their neighbours' counts and shares take in part of that weight.", "The d shell of La is wide enough to take in part of the neighbours' states, so its weight in the filled states and at the Fermi level can be too high.", "The f shell of La is empty in the free atom, so its count is mixed in from other states, and its weight in the filled states and at the Fermi level depends much on the projection.", "These states are calculated without spin–orbit coupling, which would split Pt 5d."], "values": {"filled_shells": {"La 5d": {"electrons_per_atom": 2.2, "centre_eV": -2.96, "lower_mark_eV": -8.5, "upper_mark_eV": -0.3}, "La 4f": {"electrons_per_atom": 0.2, "centre_eV": -2.21, "lower_mark_eV": -5.8, "upper_mark_eV": -0.2}, "Pt 5d": {"electrons_per_atom": 8.9, "centre_eV": -3.96, "lower_mark_eV": -6.0, "upper_mark_eV": -1.9}, "Ge 4s": {"electrons_per_atom": 1.4, "centre_eV": -9.21, "lower_mark_eV": -10.6, "upper_mark_eV": -2.7}, "Ge 4p": {"electrons_per_atom": 2.8, "centre_eV": -3.78, "lower_mark_eV": -6.4, "upper_mark_eV": -0.6}, "P 3p": {"electrons_per_atom": 3.5, "centre_eV": -4.65, "lower_mark_eV": -7.3, "upper_mark_eV": -1.3}}, "states_at_the_fermi_level_per_eV_per_atom": 0.57, "mean_states_per_eV_per_atom_in_ranges_from_the_fermi_level": {"−1.5 to 0 eV": 0.46, "−0.3 to 0 eV": 0.53, "0 to 0.3 eV": 0.5, "0 to 1.5 eV": 0.37}, "shares_at_the_fermi_level_percent": {"Pt 5d": 27, "La 5d": 26, "Ge 4p": 24, "P 3p": 5, "La 4f": 4, "Ge 4s": 4, "the rest": 10}, "states_at_the_fermi_level_per_eV_per_atom_of_its_element": {"La 5d": 0.75, "La 4f": 0.12, "Pt 5d": 0.38, "Ge 4s": 0.07, "Ge 4p": 0.45, "P 3p": 0.29}}, "structure": {"cell": {"a": 4.421, "c": 9.809}, "sites": [["La", "2g", 0, 0.5, 0.2568], ["Pt", "1a", 0, 0, 0], ["Pt", "1b", 0.5, 0.5, 0], ["Pt", "2g", 0, 0.5, 0.6126], ["Ge", "1c", 0.5, 0.5, 0.5], ["Ge", "2g", 0, 0.5, 0.8698], ["P", "1d", 0, 0, 0.5]], "relaxed_in": "r²SCAN", "starting_structure": "a calculated one from the Alexandria database"}, "ground_state": {"method": "r²SCAN", "program": "our DFT code", "energy_above_hull_meV_per_atom": 45, "magnetic_order": "none"}, "notes_on_the_results": {"notes": ["Within 1.5 eV of the Fermi level the density of states, per eV and atom and averaged over about 0.1 eV, is highest (0.63) at −0.60 eV. Within 1.5 eV of the Fermi level it is lowest (0.27) at +0.80 eV."]}, "run_times": {"this_property": ["Our DFT code, r²SCAN single point with density of states (10 atoms, 256 k-points, 1,575-point k-mesh for the density of states): 24 s on 16 vCPUs (AMD EPYC)."]}}